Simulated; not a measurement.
{"material": "amorphous B₄₆Al₂₈Si₂₆ oxynitride with 50% N", "family": "silicate glasses and oxynitrides", "design": {"base": "B", "second": "Al", "second_percent": 28, "third": "Si", "third_percent": 26, "fourth": null, "fourth_percent": 0, "nitrogen": 50}, "nominal_atomic_percent": {"Al": 12.15, "B": 19.97, "N": 28.3, "O": 28.3, "Si": 11.28}, "method": "The learned potential PET-MAD-S 1.6 cooled 6 melts of about 99 atoms (starting temperature 3900 to 4300 K) at 110 to 120 K/ps, with its pressure corrected to DFT's, to 45% of their starting temperature, and then to 300 K in a few ps. r²SCAN+rVV10 then relaxed each glass's atoms and volume at 0 K. Springs kept the hot anions from pairing. So fast a quench leaves more disorder than a real glass has, and the composition may really crystallise or unmix. VASP then calculated the cells in r²SCAN+rVV10 at one k-point, without spin. A cell counts as relaxed if no force is over 0.15 eV/Å. A learned potential proposes how the ions follow a strain or a field, and directions in which it slides are pinned. That can leave one cell's modulus a fifth too high. The moduli are Voigt's averages, an upper bound. Neighbours are counted within 1.32 times the cation's usual distance to its three nearest anions, and their means are over the cations. The mean bond length averages each kind of bond's median. The formation energy is from the elements' crystals and molecules, whose runs had their own cutoff and k-meshes, with no correction. The electrons' responses are plain r²SCAN's. The spectrum is of independent electrons on a finer mesh, with the empty bands raised by HSE06's shift. Tauc's line is fitted where α is 30,000 to 200,000 per cm, and no gap is given where it ends well below the cells' lowest transitions. The index is at 633 nm, from ε∞ in a finite field, with that spectrum's dispersion.", "check_against_measurements": {"summary": "Against measurements on dense films and bulk glasses of oxides and oxynitrides, this method's mean error, and its root-mean-square error in a change, were: density 1% low and 5% (45 cases); Young's modulus 18% low and 21% (29 cases); index 1% high and 3% (34 cases); dielectric constant κ 3% low and 37% (76 cases); Tauc gap 13% low and 23% (31 cases, and 1 with no value). Over amorphous materials of all sorts, they were 1% high and 2% for 50 bond lengths, and 1% high and 13% for 53 coordination numbers. No formation energy or thermal conductivity was compared.", "properties": {"density": {"bar": "met", "least_change_taken_as_resolved": "12%"}, "Young's modulus": {"bar": "missed, with an error in a change of 21% (23% among films), against a bar of 11% and 64% for predicting no change", "least_change_taken_as_resolved": "26%"}, "refractive index": {"bar": "missed, with an error in a change of 4.1% among films, against a bar of 3.5% and 19% for predicting no change", "least_change_taken_as_resolved": "7%"}, "dielectric constant κ": {"bar": "missed, with an error in a change of 37% (45% among films), against a bar of 15% and 90% for predicting no change", "least_change_taken_as_resolved": "57%"}, "Tauc gap": {"bar": "missed, with an error in a change of 23%, against a bar of 9% and 39% for predicting no change", "least_change_taken_as_resolved": "26%"}, "mean bond length": {"bar": "missed, with an error in a change of 2.7% among films, against a bar of 2% and 22% for predicting no change", "least_change_taken_as_resolved": "4%"}, "mean coordination number": {"bar": "missed, with an error in a change of 13% (15% among films), against a bar of 10% and 69% for predicting no change", "least_change_taken_as_resolved": "17%"}}}, "caution": "Some of these results are doubtful; see the notes after them.", "density_g_per_cm3": {"mean": 2.523, "standard_error": 0.028, "cells": 6}, "youngs_modulus_gpa": {"mean": 121.379, "standard_error": 4.105, "cells": 6}, "refractive_index": {"mean": 1.76, "standard_error": 0.007, "cells": 4}, "static_dielectric_constant": {"mean": 6.56, "standard_error": 0.195, "cells": 4}, "tauc_gap_ev": {"mean": 5.04, "standard_error": 0.111, "cells": 4}, "mean_coordination": {"mean": 3.58, "standard_error": 0.03, "cells": 6}, "mean_bond_length_angstrom": {"mean": 1.643, "standard_error": 0.003, "cells": 6}, "formation_energy_ev_per_atom": {"mean": -1.864, "standard_error": 0.007, "cells": 6}, "reuss_lower_bound_on_youngs_modulus_gpa": 107.613, "neighbours": {"Al": {"N": {"number": 2.083, "median_distance_angstrom": 1.881}, "O": {"number": 2.208, "median_distance_angstrom": 1.818}}, "B": {"N": {"number": 1.966, "median_distance_angstrom": 1.449}, "O": {"number": 0.95, "median_distance_angstrom": 1.385}}, "N": {"Al": {"number": 0.898, "median_distance_angstrom": 1.881}, "B": {"number": 1.401, "median_distance_angstrom": 1.449}, "Si": {"number": 0.814, "median_distance_angstrom": 1.725}}, "O": {"Al": {"number": 0.946, "median_distance_angstrom": 1.818}, "B": {"number": 0.673, "median_distance_angstrom": 1.385}, "Si": {"number": 0.762, "median_distance_angstrom": 1.64}}, "Si": {"N": {"number": 2.061, "median_distance_angstrom": 1.725}, "O": {"number": 1.939, "median_distance_angstrom": 1.64}}}, "spectrum": {"note": "Near and below the gap it includes the defect states that so fast a quench leaves.", "photon_energy_ev": [4.0, 4.5, 5.0, 5.5, 6.0, 6.5, 7.0, 7.5, 8.0], "epsilon_2": [0.0, 0.001, 0.039, 0.144, 0.425, 0.965, 1.348, 1.69, 1.924]}, "notes_on_the_results": {"known_limit": "Over the 6 cells of amorphous B₄₆Al₂₈Si₂₆ oxynitride with 50% N, 13 of the 119 B atoms have only two neighbours. The learned potential's fast quench often leaves such atoms, so boron's coordination here, and the properties that depend on it, needn't be a real glass's.", "remarks": ["HSE06's highest filled and lowest empty levels at Γ, which may be a defect's, lie 4.42, 5.08, 4.65, 4.54 eV apart in the cells. It puts the six levels on each side of the gap 0.91 eV further apart, on average, than r²SCAN does.", "Tauc's line is fitted to the cells' mean r²SCAN spectrum of independent electrons, raised by that much, where α is 30,000 to 200,000 cm⁻¹. α first reaches 10,000 cm⁻¹ at 5.25 eV and 100,000 cm⁻¹ at 6.35 eV.", "The cells' own indices are 1.768, 1.749, 1.747, 1.778, and those cells' mean density is 2.517 g/cm³."]}, "run_times": ["melt and quench on the learned potential PET-MAD-S 1.6 (with VASP's single points, to correct its pressure), 6 runs (97 to 99 atoms): 4,022 to 7,619 s each on 4 vCPUs (AMD EPYC, Intel Xeon).", "r²SCAN+rVV10 relaxation in VASP, 6 runs (97 to 99 atoms): 150 to 944 s each on 16 vCPUs (AMD EPYC, Intel Xeon).", "r²SCAN response to a field in VASP, 4 runs (99 atoms): 555 to 1,281 s each on 16 vCPUs (AMD EPYC, Intel Xeon).", "r²SCAN+rVV10 force constants in VASP, 4 runs (99 atoms): 331 to 823 s each on 16 vCPUs (AMD EPYC).", "r²SCAN+rVV10 elastic constants in VASP, 6 runs (97 to 99 atoms): 567 to 1,296 s each on 16 vCPUs (AMD EPYC, Intel Xeon).", "HSE06 levels in VASP, 4 runs (99 atoms): 77 to 113 s each on 16 vCPUs (AMD EPYC, Intel Xeon).", "r²SCAN optical spectrum in VASP, 4 runs (99 atoms): 344 to 536 s each on 16 vCPUs (AMD EPYC, Intel Xeon)."]}